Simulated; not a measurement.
{"formula": "Sr2Au4ZnIn3", "space_group": "P-4m2", "property": "relaxed structure and formation energy", "method": {"name": "r²SCAN", "program": "our DFT code", "known_error": "On alloys and other crystals with few anions or none in our tests, it missed measured formation enthalpies by 0.05 eV per atom and volumes by 1.5% on average. Its competing phases and elements may have used any of our builds. Put on one zero, their energies agreed within 0.13 meV per atom in nine of ten, but about one magnetic run in fifty ended in another state."}, "notes": ["The values with spin–orbit coupling rest on a further run, with no atom moved. All the others leave it out. In our tests on six compounds, our DFT code and VASP differed by 0.01 eV per atom on average in the coupling's effect on the formation energy.", "The hull is built from a list of measured and predicted phases of these elements, in the same method. Most of those were relaxed by a learned potential and then loosely by DFT, which in a few left the potential's cell as it was.", "In our tests the cohesive energies of 22 transition metals missed by 0.4 eV per atom on average, and a compound carries its elements' errors in proportion.", "The states at the Fermi level are averaged over about 0.1 eV.", "A label such as Au1 counts that element's sites, in the structure's order.", "The formation energy is relative to fcc Sr (ferromagnetic in r²SCAN, unlike the real metal; the moments lower that metal by about 8 meV per Sr atom), fcc Au, hcp Zn and tetragonal In.", "Our list of phases has no other structure of this formula, so none was compared."], "structure": {"cell": {"a": 4.744, "c": 10.806}, "sites": [["Sr", "2g", 0, 0.5, 0.2483], ["Au", "1a", 0, 0, 0], ["Au", "1b", 0.5, 0.5, 0], ["Au", "2g", 0, 0.5, 0.621], ["Zn", "1c", 0.5, 0.5, 0.5], ["In", "1d", 0, 0, 0.5], ["In", "2g", 0, 0.5, 0.8711]], "relaxed_in": "r²SCAN", "before_relaxation": {"source": "a calculated one from the Alexandria database", "space_group": "P-4m2", "cell": {"a": 4.642, "c": 11.563}, "sites": [["Sr", "2g", 0, 0.5, 0.2515], ["Au", "1a", 0, 0, 0], ["Au", "1b", 0.5, 0.5, 0], ["Au", "2g", 0, 0.5, 0.6306], ["Zn", "1c", 0.5, 0.5, 0.5], ["In", "1d", 0, 0, 0.5], ["In", "2g", 0, 0.5, 0.867]]}}, "values": {"formation_energy_eV_per_atom": -0.579, "energy_above_hull_meV_per_atom": 42, "cohesive_energy_eV_per_atom": 3.17, "band_gap_eV": 0.0, "states_at_fermi_level_per_eV_per_atom": 0.48, "unenhanced_sommerfeld_coefficient_mJ_per_K2_per_mol_of_atoms": 1.13, "density_g_per_cm3": 9.37, "volume_Å3_per_atom": 24.32, "magnetic_order": "none", "formation_energy_with_spin_orbit_eV_per_atom": -0.589, "band_gap_with_spin_orbit_eV": 0.0, "states_at_fermi_level_with_spin_orbit_per_eV_per_atom": 0.48, "dimensions_of_bonding": 3, "is_polar": false, "nearest_neighbours_Å": {"Au–In": 2.7, "Au–Zn": 2.71, "Sr–Au": 3.58}, "neighbours": {"Sr": "8 Au (4 at 3.58 and 4 at 3.64 Å), 6 In (4 at 3.59 and 2 at 3.61 Å) and 2 Zn at 3.61 Å", "Au1 and Au2": "4 In at 2.75 Å, 4 Au at 3.35 Å and 4 Sr at 3.58 Å [distorted cuboctahedron]", "Au3": "3 In (1 at 2.70 and 2 at 2.71 Å), 2 Zn at 2.71 Å and 4 Sr at 3.64 Å", "Zn": "4 Au at 2.71 Å, 4 In at 3.35 Å and 4 Sr at 3.61 Å", "In1": "4 Au at 2.71 Å, 4 Zn at 3.35 Å and 4 Sr at 3.61 Å", "In2": "5 Au (1 at 2.70 and 4 at 2.75 Å) and 4 Sr at 3.59 Å"}, "lowest_mixture_of_other_formulas": [{"formula": "SrAu2In2", "space_group": "Pnma", "share_of_atoms": 0.75, "formation_energy_eV_per_atom": -0.641, "structure_is_from": "the Materials Project"}, {"formula": "SrAu2Zn2", "space_group": "I4/mmm", "share_of_atoms": 0.25, "formation_energy_eV_per_atom": -0.558, "structure_is_from": "OQMD"}], "energy_above_that_mixture_meV_per_atom": 42}, "notes_on_the_results": {"notes": ["DFT reaches this structure both by itself and after a learned potential has taken the relaxation's first steps. No distortion of lower symmetry was looked for, except any that an order of spins or orbitals brings, so the crystal may be unstable against one.", "No lower state came from starting with parallel spins."]}, "run_times": {"relaxation_and_ground_state": ["The learned potential PET-MAD, first guess at the structure, which DFT may not use (10 atoms): 10 s on 4 vCPUs (AMD EPYC).", "Our DFT code, r²SCAN single point, 6 runs (10 atoms): from 14 s (36 k-points, spin-polarised) to 34 s (384 k-points) on 4 vCPUs (AMD EPYC), summing to 2.1 min.", "Our DFT code, r²SCAN relaxation, 2 runs (10 atoms, 192 k-points): 14 s (4 steps) and 18 s (6 steps) on 16 vCPUs (AMD EPYC).", "Our DFT code, r²SCAN relaxation, 2 runs (10 atoms, 64 k-points): 13 s (2 steps) and 26 s (7 steps) on 4 vCPUs (AMD EPYC).", "Our DFT code, r²SCAN single point with band energies (10 atoms, 196 k-points, bands at 93 k-points): 17 s on 16 vCPUs (AMD EPYC).", "Our DFT code, r²SCAN single point with density of states (10 atoms, 72 k-points, 576-point k-mesh for the density of states): 33 s on 4 vCPUs (AMD EPYC).", "Our DFT code, r²SCAN+SOC single point with density of states (10 atoms, 72 k-points, 576-point k-mesh for the density of states): 28 s on 16 vCPUs (AMD EPYC).", "Together these used 35 vCPU-minutes."]}}